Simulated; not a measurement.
{"property": "how strain changes a point defect's energies", "host": "θ-phase CuAl2", "formula": "CuAl2", "defect": "Al on a site of Cu", "symbol": "Al_Cu", "method": "Plane-wave PAW DFT, in a supercell of 96 sites with 6×6×6 k-points, Methfessel–Paxton smearing of 0.2 eV and the defect's own symmetry, at 0 K and without vibrations, dispersion or spin–orbit coupling. It started on that site and was rattled and relaxed, and no other site was searched. PBEsol relaxed the atoms to 0.005 eV/Å without strain, and to 0.01 at each strain of the series. r²SCAN and RPBE each moved the atoms again, without strain. Each method has its own lattice and elastic constants, and its cutoff's middle is 390 eV in PBEsol, 450 eV in r²SCAN and 390 eV in RPBE. Each relaxed cell was searched for lower electronic states of that symmetry. A strained one starts from the unstrained structure and magnetic order, so another form may come lower under strain. Dipoles come from the stress less the perfect supercell's, averaged over the defect's own symmetry.", "known_error": "On about 4×4×4 k-points the main method (PBEsol, or RPBE in Fe, Co and Ni) missed 63 measured volumes of solutes and vacancies in elemental metals by just over 25% of their mean size on average, with every clear sign right, which narrowly fails a mark that was set beforehand. It was worst in iron and for both vacancies that were checked, whose contractions came out about twice the measured ones. No compound was checked. The series' departures from straight lines depend on the k-mesh, and are unsure.", "definitions": "Strain and stress are positive in tension. The conventional cell's a lies along x and its b in the plane of x and y, and tensors are listed as xx, yy, zz, yz, xz and xy. The elastic dipole is minus the formation energy's slope in the strain, with the atoms' chemical potentials fixed. The relaxation volume is that energy's slope in the pressure, where 1 Å³ is 6.24 meV/GPa. It's the crystal's change of volume at a fixed number of sites. An atom's listed neighbours are only its nearest, and may leave out bonds that are over about a tenth longer. Under biaxial strain the crystal is a film on the named plane with a free face, and under uniaxial stress a bar along the named direction with free sides, both by linear elasticity.", "notes": ["In this host the slopes under biaxial strain or uniaxial stress may depend on the k-mesh. In three of eight repeats on a finer k-mesh in non-cubic metals, a single defect's slope under biaxial strain or uniaxial stress moved by 12 to 17%, while its volume held."], "host_crystal": {"space_group": "I4/mcm", "a_b_c_Å": {"PBEsol": [5.999, 5.999, 4.818], "r²SCAN": [6.001, 6.001, 4.8], "RPBE": [6.107, 6.107, 4.913]}, "volume_per_atom_Å3": {"PBEsol": 14.45, "r²SCAN": 14.4, "RPBE": 15.27}, "bulk_modulus_GPa": {"PBEsol": 109, "r²SCAN": 114, "RPBE": 94}, "elastic_constants_in_PBEsol_GPa": {"C11": 186, "C12": 78, "C13": 65, "C33": 194, "C44": 33, "C66": 54}}, "structure_in_PBEsol": {"point_group_within_0.04_Å": "422", "in_words": "One Al has 2 Cu at 2.38 Å and 8 Al at 2.67 Å, and lies on a site of Cu, which in the perfect crystal has 10 neighbours at a mean 2.53 Å.", "nearest_atoms_Å": ["Al 0.00 0.00 0.00", "Cu 0.00 0.00 2.38", "Cu 0.00 0.00 -2.38", "Al 2.14 -0.99 1.25", "Al 2.14 0.99 -1.25", "Al 0.99 2.14 1.25", "Al -2.14 0.99 1.25", "Al -0.99 -2.14 1.25", "Al 0.99 -2.14 -1.25", "Al -0.99 2.14 -1.25", "Al -2.14 -0.99 -1.25"]}, "Bader_charges_and_volumes_in_PBEsol": "Al +0.14 e and 14.3 Å³; the perfect host's Al +0.90 e and 11.9 Å³; the perfect host's Cu -1.81 e and 19.5 Å³", "elastic_dipole_eV": {"PBEsol": [5.0, 5.0, 5.9, 0.0, 0.0, 0.0], "r²SCAN": [5.1, 5.1, 6.2, 0.0, 0.0, 0.0], "RPBE": [4.1, 4.1, 4.9, 0.0, 0.0, 0.0]}, "relaxation_volume_Å3": {"PBEsol": 7.8, "r²SCAN": 7.7, "RPBE": 7.5}, "slopes_of_the_formation_energy": {"meV_per_%_of_biaxial_strain": {"(0 0 1)": {"PBEsol": -60, "r²SCAN": -59, "RPBE": -52}}, "meV_per_%_of_strain_under_uniaxial_stress": {"[1 0 0]": {"PBEsol": -20, "r²SCAN": -19, "RPBE": -17}}}, "agreement_of_the_methods": "Each of the defect's volumes and slopes has 3 methods. Of the 3 that aren't close to zero, they agree on every sign, and their range is a median 14% of the largest size.", "series_in_PBEsol": {"hydrostatic_pressure": {"volume_change_%": [-1.5, 0.0, 1.5], "pressure_GPa": [1.69, 0.0, -1.58], "defect": {"change_in_formation_energy_meV": [81, 0, -79], "mean_distance_from_Al_to_its_2_nearest_Cu_Å": [2.373, 2.385, 2.398]}}, "biaxial_strain_on_(0 0 1)": {"strain_%": [-2.0, -1.0, 0.0, 1.0, 2.0], "stress_GPa": [-4.53, -2.26, 0.0, 2.13, 4.16], "volume_change_per_unit_strain": 1.33, "defect": {"change_in_formation_energy_meV": [171, 72, 0, -54, -111], "mean_distance_from_Al_to_its_2_nearest_Cu_Å": [2.416, 2.401, 2.385, 2.37, 2.355]}}, "uniaxial_stress_along_[1 0 0]": {"strain_%": [-1.0, 0.0, 1.0], "stress_GPa": [-1.43, 0.0, 1.45], "volume_change_per_unit_strain": 0.44, "defect": {"change_in_formation_energy_meV": [22, 0, -16], "mean_distance_from_Al_to_its_2_nearest_Cu_Å": [2.391, 2.385, 2.38]}}}, "run_times": ["PBEsol relaxation, in the DFT code (96 atoms): 11 s on 32 vCPUs (AMD EPYC).", "PBEsol relaxation and search for lower states of the perfect supercell, in the DFT code (96 atoms): 37 s on 32 vCPUs (AMD EPYC).", "PBEsol relaxation and search for lower states, in the DFT code (96 atoms): 82 s on 32 vCPUs (AMD EPYC).", "PBEsol relaxations and searches for lower states under strain of the perfect supercell, in the DFT code, 3 runs (96 atoms): 70 to 139 s each on 32 vCPUs (AMD EPYC).", "PBEsol relaxations and searches for lower states under strain, in the DFT code, 3 runs (96 atoms): 216 to 313 s each on 32 vCPUs (AMD EPYC, Intel Xeon).", "r²SCAN relaxation and search for lower states of the perfect supercell, in the DFT code (96 atoms): 51 s on 32 vCPUs (AMD EPYC).", "r²SCAN relaxation and search for lower states, in the DFT code (96 atoms): 140 s on 32 vCPUs (AMD EPYC).", "RPBE relaxation and search for lower states of the perfect supercell, in the DFT code (96 atoms): 33 s on 32 vCPUs (AMD EPYC).", "RPBE relaxation and search for lower states, in the DFT code (96 atoms): 85 s on 32 vCPUs (AMD EPYC)."]}